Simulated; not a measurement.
{"material": "amorphous Ti₀.₉Sn₀.₁O₂ on 3C-SiC", "family": "amorphous insulators on silicon, germanium and other cubic channels", "design": {"channel": "3C-SiC", "host": "Ti", "guest": "Sn", "share": 0.1, "nitrogen": 0}, "what": "one periodic stack of amorphous Ti₀.₉Sn₀.₁O₂ and 3C-SiC(001), with two interfaces", "formula": "Sn3Ti25C60O76Si70", "method": "A stack is periodic, with two abrupt interfaces on 3C-SiC(001), and has no native oxide, interlayer, hydrogen or fixed charge. Both of the channel's faces end in Si. The insulator has just enough extra anions to take the electrons of the faces' cut bonds. The insulator was melted and quenched between the faces by the learned potential PET-MAD, with every mass set to 25 u, under restraints that keep the channel whole, its back bonds free of anions, the anions apart and the film unpolarised. Then r²SCAN relaxed it for up to about eight steps at one k-point, with the channel's inner planes held, and lined up the two sides by the potentials at their atoms. The insulator's edges are medians over 6 cells of the glass alone, which PET-MAD quenched and r²SCAN relaxed. They are from PBE0 with 1/ε∞ of exact exchange, in one snapshot of PET-MAD's zero-point and 300 K vibrations. The channel's edges are HSE06's at r²SCAN's lattice, with the valence edge raised as spin–orbit coupling raises r²SCAN's. The code is our DFT code, but for the channel's lattice and spin–orbit shift and the glass's ε∞, which are VASP's.", "check_against_measurements": {"summary": "This method failed its check, against internal photoemission from one group on 12 channels and photoemission from seven groups on silicon. Between channels, a change in the insulator's conduction edge over the channel's valence edge was 0.68 eV off (root mean square), where 0.5 was allowed and predicting no change gives 0.70. A change of insulator was 0.69 eV off for electrons, against 0.64, and 0.87 for holes, against 0.92. Without silica, both were about twice as far off as predicting no change. Against internal photoemission, the conduction edges of insulators other than silica lay 0.5 eV too low on silicon, on average, and 0.5 eV too high on germanium. Barriers for holes were 0.7 eV too high on average, and Al₂O₃'s and HfO₂'s on silicon 0.9 to 2.3 eV too high. Nine of the alloy channels weren't compared, SiGe among them. The channel's gap, which the barrier for electrons subtracts, is unchecked, as are the density, the permittivity and the bonds.", "properties": {}}, "caveats": ["The potential feels no long-range field, and it sets where the ions near the interface end up, and so the interface's dipole. Melting eight pairs again in r²SCAN moved their mean barriers by up to 0.7 eV, and the standard errors leave that out.", "A stack has a gap if r²SCAN gives it over 0.3 eV at its one k-point. The others are averaged in, and the mean is unsound if they are the majority.", "By our own rule, a cell is partly crystallised if its cations' strongest Bragg peak is over half a perfect crystal's. Glassy ones have 0.15 to 0.4 of it, and some lie between.", "The hybrid's gaps of these glasses can miss those of real films by about 2 eV either way. Silica's is 9.9 eV against a measured 8.9 (Afanas'ev and Stesmans, 2000)."], "this_stack": {"electron_barrier_ev": 0.866, "hole_barrier_ev": 1.604, "r2scan_gap_at_one_k_point_ev": 0.162}, "mean_of_all_stacks": {"electron_barrier_ev": 0.736, "hole_barrier_ev": 1.734, "percent_with_a_gap": 60.0}, "partly_crystallised": false, "strongest_bragg_peak_of_the_cations": 0.296, "mean_atom_of_the_channel_faces": {"bonds_to_insulator_anions": 2.15, "bonds_to_insulator_cations": 0.0, "bonds_along_the_face": 0.1, "share_with_under_four_bonds": 0.0}, "largest_force_left_ev_angstrom": 0.401, "quench_ps": 14.1, "structure_from_learned_potential": {"lattice_angstrom": [[8.708, 4.354, 0.0], [-4.354, 8.708, 0.0], [0.0, 0.0, 29.8]], "sites_fractional": [["Si", 0.9959, 0.9978, 0.4346], ["Si", 0.2972, 0.1132, 0.4484], ["Si", 0.1962, 0.3985, 0.4365], ["Si", 0.489, 0.4942, 0.4356], ["Si", 0.4008, 0.8027, 0.4367], ["Si", 0.6998, 0.9009, 0.4371], ["Si", 0.6075, 0.2007, 0.4356], ["Si", 0.9003, 0.3031, 0.4362], ["Si", 0.7817, 0.6099, 0.4447], ["Si", 0.1101, 0.7033, 0.4363], ["C", 0.2499, 0.2479, 0.403], ["C", 0.3492, 0.9558, 0.4043], ["C", 0.448, 0.6504, 0.4011], ["C", 0.5482, 0.3483, 0.4001], ["C", 0.6529, 0.0486, 0.4004], ["C", 0.7479, 0.7496, 0.4022], ["C", 0.8475, 0.4588, 0.4043], ["C", 0.949, 0.1518, 0.4003], ["C", 0.049, 0.8475, 0.4], ["C", 0.1507, 0.5507, 0.401], ["Si", 0.1018, 0.1995, 0.3657], ["Si", 0.2022, 0.9029, 0.3662], ["Si", 0.2995, 0.6002, 0.3646], ["Si", 0.3979, 0.2971, 0.3655], ["Si", 0.4977, 0.0013, 0.3664], ["Si", 0.5992, 0.6996, 0.3653], ["Si", 0.7, 0.4028, 0.366], ["Si", 0.8006, 0.0999, 0.3645], ["Si", 0.8985, 0.7975, 0.3652], ["Si", 0.9976, 0.5023, 0.3662], ["C", 0.15, 0.05, 0.3287], ["C", 0.45, 0.15, 0.3287], ["C", 0.35, 0.45, 0.3287], ["C", 0.65, 0.55, 0.3287], ["C", 0.55, 0.85, 0.3287], ["C", 0.85, 0.95, 0.3287], ["C", 0.75, 0.25, 0.3287], ["C", 0.05, 0.35, 0.3287], ["C", 0.95, 0.65, 0.3287], ["C", 0.25, 0.75, 0.3287], ["Si", 0.0, 0.0, 0.2922], ["Si", 0.3, 0.1, 0.2922], ["Si", 0.2, 0.4, 0.2922], ["Si", 0.5, 0.5, 0.2922], ["Si", 0.4, 0.8, 0.2922], ["Si", 0.7, 0.9, 0.2922], ["Si", 0.6, 0.2, 0.2922], ["Si", 0.9, 0.3, 0.2922], ["Si", 0.8, 0.6, 0.2922], ["Si", 0.1, 0.7, 0.2922], ["C", 0.25, 0.25, 0.2557], ["C", 0.35, 0.95, 0.2557], ["C", 0.45, 0.65, 0.2557], ["C", 0.55, 0.35, 0.2557], ["C", 0.65, 0.05, 0.2557], ["C", 0.75, 0.75, 0.2557], ["C", 0.85, 0.45, 0.2557], ["C", 0.95, 0.15, 0.2557], ["C", 0.05, 0.85, 0.2557], ["C", 0.15, 0.55, 0.2557], ["Si", 0.1, 0.2, 0.2192], ["Si", 0.2, 0.9, 0.2192], ["Si", 0.3, 0.6, 0.2192], ["Si", 0.4, 0.3, 0.2192], ["Si", 0.5, 1.0, 0.2192], ["Si", 0.6, 0.7, 0.2192], ["Si", 0.7, 0.4, 0.2192], ["Si", 0.8, 0.1, 0.2192], ["Si", 0.9, 0.8, 0.2192], ["Si", 1.0, 0.5, 0.2192], ["C", 0.15, 0.05, 0.1826], ["C", 0.45, 0.15, 0.1826], ["C", 0.35, 0.45, 0.1826], ["C", 0.65, 0.55, 0.1826], ["C", 0.55, 0.85, 0.1826], ["C", 0.85, 0.95, 0.1826], ["C", 0.75, 0.25, 0.1826], ["C", 0.05, 0.35, 0.1826], ["C", 0.95, 0.65, 0.1826], ["C", 0.25, 0.75, 0.1826], ["Si", 0.0, 0.0, 0.1461], ["Si", 0.3, 0.1, 0.1461], ["Si", 0.2, 0.4, 0.1461], ["Si", 0.5, 0.5, 0.1461], ["Si", 0.4, 0.8, 0.1461], ["Si", 0.7, 0.9, 0.1461], ["Si", 0.6, 0.2, 0.1461], ["Si", 0.9, 0.3, 0.1461], ["Si", 0.8, 0.6, 0.1461], ["Si", 0.1, 0.7, 0.1461], ["C", 0.25, 0.25, 0.1096], ["C", 0.35, 0.95, 0.1096], ["C", 0.45, 0.65, 0.1096], ["C", 0.55, 0.35, 0.1096], ["C", 0.65, 0.05, 0.1096], ["C", 0.75, 0.75, 0.1096], ["C", 0.85, 0.45, 0.1096], ["C", 0.95, 0.15, 0.1096], ["C", 0.05, 0.85, 0.1096], ["C", 0.15, 0.55, 0.1096], ["Si", 0.1021, 0.1983, 0.0704], ["Si", 0.1989, 0.9027, 0.0723], ["Si", 0.3006, 0.599, 0.0741], ["Si", 0.395, 0.2949, 0.0708], ["Si", 0.4993, 0.9975, 0.0704], ["Si", 0.6026, 0.7, 0.0725], ["Si", 0.6991, 0.3974, 0.0733], ["Si", 0.7988, 0.0995, 0.0727], ["Si", 0.898, 0.8033, 0.0732], ["Si", 0.9993, 0.5023, 0.0736], ["C", 0.1436, 0.0463, 0.0329], ["C", 0.438, 0.1445, 0.0317], ["C", 0.347, 0.45, 0.0366], ["C", 0.6494, 0.5454, 0.0377], ["C", 0.5583, 0.847, 0.0351], ["C", 0.8473, 0.9512, 0.0377], ["C", 0.7457, 0.2489, 0.0362], ["C", 0.0508, 0.3558, 0.0363], ["C", 0.9478, 0.6527, 0.0381], ["C", 0.2536, 0.7485, 0.0392], ["Si", 0.9783, 0.9988, 0.9938], ["Si", 0.2857, 0.0544, 0.9894], ["Si", 0.1916, 0.4284, 0.9996], ["Si", 0.5006, 0.4934, 0.0015], ["Si", 0.4095, 0.781, 0.0029], ["Si", 0.7166, 0.9013, 0.9939], ["Si", 0.5923, 0.1987, 0.9992], ["Si", 0.8981, 0.3053, 0.0016], ["Si", 0.7988, 0.5969, 0.0019], ["Si", 0.0988, 0.7126, 0.0042], ["O", 0.0482, 0.3506, 0.4611], ["O", 0.7864, 0.2945, 0.8063], ["O", 0.0257, 0.202, 0.7641], ["Ti", 0.427, 0.3534, 0.7545], ["Ti", 0.6348, 0.2698, 0.6957], ["Ti", 0.1166, 0.852, 0.5895], ["O", 0.1986, 0.4112, 0.5566], ["O", 0.7907, 0.6933, 0.5761], ["O", 0.9786, 0.4761, 0.7625], ["O", 0.2213, 0.6453, 0.81], ["O", 0.3005, 0.7951, 0.5835], ["O", 0.4898, 0.4113, 0.6884], ["O", 0.1345, 0.8307, 0.8875], ["O", 0.7158, 0.5245, 0.8642], ["O", 0.0495, 0.1719, 0.6653], ["O", 0.3618, 0.9106, 0.9731], ["Ti", 0.2456, 0.2153, 0.5574], ["Ti", 0.8996, 0.7483, 0.7585], ["O", 0.8495, 0.4515, 0.976], ["O", 0.4522, 0.637, 0.9756], ["O", 0.8437, 0.9509, 0.9533], ["Ti", 0.4042, 0.9568, 0.5987], ["O", 0.0697, 0.5272, 0.8824], ["Ti", 0.2903, 0.5927, 0.5644], ["O", 0.5477, 0.7299, 0.6931], ["Ti", 0.3977, 0.5502, 0.8239], ["O", 0.2721, 0.1895, 0.5], ["O", 0.3997, 0.9983, 0.6594], ["Ti", 0.634, 0.6061, 0.7249], ["O", 0.4423, 0.6219, 0.5302], ["Ti", 0.012, 0.6294, 0.6737], ["O", 0.8481, 0.9545, 0.4605], ["O", 0.0487, 0.2, 0.5523], ["O", 0.8091, 0.1875, 0.7092], ["Ti", 0.8784, 0.313, 0.7559], ["O", 0.8595, 0.267, 0.6004], ["Ti", 0.8717, 0.1533, 0.6492], ["O", 0.2265, 0.3427, 0.9553], ["O", 0.6312, 0.5338, 0.4613], ["Ti", 0.1494, 0.5377, 0.7584], ["O", 0.2803, 0.2711, 0.6254], ["O", 0.7071, 0.6993, 0.7751], ["Sn", 0.4373, 0.9034, 0.7226], ["O", 0.8891, 0.0002, 0.616], ["O", 0.7141, 0.8647, 0.8713], ["Ti", 0.9996, 0.3896, 0.5776], ["Ti", 0.9243, 0.6764, 0.5346], ["O", 0.7541, 0.2519, 0.4605], ["O", 0.434, 0.1245, 0.5694], ["Ti", 0.7738, 0.0263, 0.8987], ["O", 0.3493, 0.5472, 0.6184], ["O", 0.1729, 0.2386, 0.8664], ["O", 0.5076, 0.3638, 0.8162], ["O", 0.7392, 0.1001, 0.5394], ["Ti", 0.2303, 0.13, 0.6719], ["O", 0.9997, 0.4953, 0.6304], ["O", 0.0619, 0.778, 0.6424], ["O", 0.4717, 0.1454, 0.4607], ["O", 0.6336, 0.0554, 0.9717], ["O", 0.2156, 0.0861, 0.9413], ["O", 0.5481, 0.3497, 0.9746], ["O", 0.2902, 0.2646, 0.7093], ["O", 0.5114, 0.6878, 0.8373], ["Ti", 0.906, 0.0651, 0.558], ["Ti", 0.668, 0.344, 0.8496], ["O", 0.9345, 0.0593, 0.8759], ["O", 0.2033, 0.0258, 0.5964], ["O", 0.5569, 0.8737, 0.5779], ["O", 0.1434, 0.5755, 0.9764], ["Sn", 0.6156, 0.7131, 0.5432], ["O", 0.2552, 0.7511, 0.4625], ["O", 0.9503, 0.1672, 0.9751], ["O", 0.1367, 0.0351, 0.4605], ["Ti", 0.0846, 0.6906, 0.8541], ["Ti", 0.6167, 0.2087, 0.5762], ["O", 0.9153, 0.9281, 0.7555], ["O", 0.6474, 0.1829, 0.641], ["O", 0.2048, 0.9956, 0.7179], ["O", 0.7276, 0.4241, 0.7212], ["O", 0.4765, 0.5452, 0.7593], ["O", 0.3427, 0.4499, 0.4613], ["O", 0.2673, 0.4051, 0.783], ["O", 0.165, 0.9899, 0.8146], ["O", 0.0576, 0.8505, 0.9772], ["Ti", 0.0798, 0.0262, 0.7639], ["O", 0.9215, 0.717, 0.8227], ["O", 0.5499, 0.849, 0.4642], ["Ti", 0.7005, 0.7001, 0.8414], ["O", 0.1051, 0.6688, 0.5576], ["O", 0.8416, 0.6672, 0.7009], ["Sn", 0.1379, 0.0389, 0.8804], ["O", 0.1861, 0.5191, 0.6961], ["O", 0.5353, 0.1979, 0.7405], ["Ti", 0.197, 0.392, 0.8961], ["O", 0.6805, 0.1943, 0.886], ["O", 0.3513, 0.4832, 0.878], ["O", 0.7432, 0.7336, 0.9756], ["O", 0.0754, 0.7103, 0.7358], ["O", 0.5887, 0.3678, 0.5611], ["O", 0.9843, 0.8904, 0.5433], ["Ti", 0.3178, 0.4173, 0.6616], ["O", 0.9131, 0.4833, 0.5363], ["O", 0.7624, 0.7075, 0.4937], ["O", 0.9771, 0.6562, 0.4666]]}, "structure_after_r2scan": {"lattice_angstrom": [[8.708, 4.354, 0.0], [-4.354, 8.708, 0.0], [0.0, 0.0, 29.8]], "sites_fractional": [["Si", 0.9964, 0.9962, 0.4351], ["Si", 0.2977, 0.1113, 0.4473], ["Si", 0.1934, 0.399, 0.4363], ["Si", 0.4817, 0.4928, 0.4341], ["Si", 0.4106, 0.8045, 0.4357], ["Si", 0.702, 0.9015, 0.4364], ["Si", 0.6064, 0.2006, 0.4346], ["Si", 0.8991, 0.3008, 0.4364], ["Si", 0.7676, 0.5985, 0.4436], ["Si", 0.1261, 0.7082, 0.4373], ["C", 0.2485, 0.248, 0.4032], ["C", 0.3511, 0.9567, 0.4039], ["C", 0.4488, 0.6503, 0.4001], ["C", 0.5465, 0.3477, 0.3995], ["C", 0.6545, 0.0491, 0.4001], ["C", 0.7493, 0.7471, 0.4031], ["C", 0.8468, 0.4574, 0.4049], ["C", 0.9484, 0.1501, 0.4008], ["C", 0.0521, 0.8473, 0.4009], ["C", 0.1518, 0.5525, 0.4013], ["Si", 0.1009, 0.199, 0.366], ["Si", 0.2031, 0.903, 0.3661], ["Si", 0.2996, 0.6005, 0.3643], ["Si", 0.3967, 0.2965, 0.3653], ["Si", 0.4991, 0.002, 0.3662], ["Si", 0.6002, 0.6993, 0.3651], ["Si", 0.6988, 0.402, 0.3658], ["Si", 0.8012, 0.0998, 0.3644], ["Si", 0.9008, 0.7963, 0.3661], ["Si", 0.9982, 0.5037, 0.3667], ["C", 0.15, 0.05, 0.3287], ["C", 0.45, 0.15, 0.3287], ["C", 0.35, 0.45, 0.3287], ["C", 0.65, 0.55, 0.3287], ["C", 0.55, 0.85, 0.3287], ["C", 0.85, 0.95, 0.3287], ["C", 0.75, 0.25, 0.3287], ["C", 0.05, 0.35, 0.3287], ["C", 0.95, 0.65, 0.3287], ["C", 0.25, 0.75, 0.3287], ["Si", 0.0, 0.0, 0.2922], ["Si", 0.3, 0.1, 0.2922], ["Si", 0.2, 0.4, 0.2922], ["Si", 0.5, 0.5, 0.2922], ["Si", 0.4, 0.8, 0.2922], ["Si", 0.7, 0.9, 0.2922], ["Si", 0.6, 0.2, 0.2922], ["Si", 0.9, 0.3, 0.2922], ["Si", 0.8, 0.6, 0.2922], ["Si", 0.1, 0.7, 0.2922], ["C", 0.25, 0.25, 0.2557], ["C", 0.35, 0.95, 0.2557], ["C", 0.45, 0.65, 0.2557], ["C", 0.55, 0.35, 0.2557], ["C", 0.65, 0.05, 0.2557], ["C", 0.75, 0.75, 0.2557], ["C", 0.85, 0.45, 0.2557], ["C", 0.95, 0.15, 0.2557], ["C", 0.05, 0.85, 0.2557], ["C", 0.15, 0.55, 0.2557], ["Si", 0.1, 0.2, 0.2192], ["Si", 0.2, 0.9, 0.2192], ["Si", 0.3, 0.6, 0.2192], ["Si", 0.4, 0.3, 0.2192], ["Si", 0.5, 1.0, 0.2192], ["Si", 0.6, 0.7, 0.2192], ["Si", 0.7, 0.4, 0.2192], ["Si", 0.8, 0.1, 0.2192], ["Si", 0.9, 0.8, 0.2192], ["Si", 1.0, 0.5, 0.2192], ["C", 0.15, 0.05, 0.1826], ["C", 0.45, 0.15, 0.1826], ["C", 0.35, 0.45, 0.1826], ["C", 0.65, 0.55, 0.1826], ["C", 0.55, 0.85, 0.1826], ["C", 0.85, 0.95, 0.1826], ["C", 0.75, 0.25, 0.1826], ["C", 0.05, 0.35, 0.1826], ["C", 0.95, 0.65, 0.1826], ["C", 0.25, 0.75, 0.1826], ["Si", 0.0, 0.0, 0.1461], ["Si", 0.3, 0.1, 0.1461], ["Si", 0.2, 0.4, 0.1461], ["Si", 0.5, 0.5, 0.1461], ["Si", 0.4, 0.8, 0.1461], ["Si", 0.7, 0.9, 0.1461], ["Si", 0.6, 0.2, 0.1461], ["Si", 0.9, 0.3, 0.1461], ["Si", 0.8, 0.6, 0.1461], ["Si", 0.1, 0.7, 0.1461], ["C", 0.25, 0.25, 0.1096], ["C", 0.35, 0.95, 0.1096], ["C", 0.45, 0.65, 0.1096], ["C", 0.55, 0.35, 0.1096], ["C", 0.65, 0.05, 0.1096], ["C", 0.75, 0.75, 0.1096], ["C", 0.85, 0.45, 0.1096], ["C", 0.95, 0.15, 0.1096], ["C", 0.05, 0.85, 0.1096], ["C", 0.15, 0.55, 0.1096], ["Si", 0.1023, 0.2043, 0.0713], ["Si", 0.2038, 0.8986, 0.0741], ["Si", 0.3001, 0.5987, 0.0746], ["Si", 0.3946, 0.2975, 0.0717], ["Si", 0.4991, 0.996, 0.0717], ["Si", 0.6024, 0.6977, 0.0734], ["Si", 0.6995, 0.3981, 0.0737], ["Si", 0.7989, 0.0998, 0.0727], ["Si", 0.8975, 0.8033, 0.0731], ["Si", 0.9995, 0.5034, 0.0734], ["C", 0.177, 0.0558, 0.0382], ["C", 0.4353, 0.1431, 0.034], ["C", 0.346, 0.4508, 0.0368], ["C", 0.6495, 0.5451, 0.0377], ["C", 0.5554, 0.8444, 0.0363], ["C", 0.846, 0.9515, 0.0364], ["C", 0.7465, 0.2488, 0.0364], ["C", 0.0517, 0.3565, 0.0351], ["C", 0.9471, 0.6548, 0.0373], ["C", 0.2525, 0.7491, 0.0391], ["Si", 0.9475, 0.9922, 0.9858], ["Si", 0.2991, 0.0548, 0.9895], ["Si", 0.1931, 0.4331, 0.9986], ["Si", 0.5001, 0.4929, 0.0025], ["Si", 0.4084, 0.7782, 0.0036], ["Si", 0.7019, 0.8982, 0.9956], ["Si", 0.5919, 0.199, 0.0009], ["Si", 0.8981, 0.3049, 0.0017], ["Si", 0.7976, 0.5967, 0.0022], ["Si", 0.0977, 0.7167, 0.0046], ["O", 0.0466, 0.349, 0.4615], ["O", 0.8689, 0.2746, 0.804], ["O", 0.1159, 0.2022, 0.7606], ["Ti", 0.5235, 0.3567, 0.7516], ["Ti", 0.7329, 0.2893, 0.6874], ["Ti", 0.1782, 0.85, 0.5873], ["O", 0.2467, 0.4031, 0.5621], ["O", 0.8342, 0.6886, 0.5783], ["O", 0.0635, 0.4701, 0.7657], ["O", 0.3027, 0.6429, 0.8117], ["O", 0.358, 0.788, 0.5856], ["O", 0.5836, 0.435, 0.6887], ["O", 0.2073, 0.8331, 0.8895], ["O", 0.804, 0.5153, 0.8589], ["O", 0.1573, 0.136, 0.6697], ["O", 0.3676, 0.9093, 0.9733], ["Ti", 0.2944, 0.2066, 0.5594], ["Ti", 0.9798, 0.7588, 0.7579], ["O", 0.8484, 0.4506, 0.9762], ["O", 0.4516, 0.636, 0.9762], ["O", 0.8321, 0.9489, 0.9477], ["Ti", 0.4747, 0.9481, 0.5887], ["O", 0.1364, 0.5312, 0.88], ["Ti", 0.3309, 0.5877, 0.5662], ["O", 0.6325, 0.7278, 0.6899], ["Ti", 0.4698, 0.5358, 0.8251], ["O", 0.2772, 0.1793, 0.5026], ["O", 0.4808, 0.9915, 0.6511], ["Ti", 0.7136, 0.6014, 0.722], ["O", 0.4655, 0.611, 0.5281], ["Ti", 0.1017, 0.6516, 0.6762], ["O", 0.8494, 0.95, 0.4621], ["O", 0.0814, 0.1978, 0.5733], ["O", 0.8952, 0.186, 0.705], ["Ti", 0.9636, 0.3096, 0.7545], ["O", 0.9258, 0.3231, 0.6299], ["Ti", 0.9843, 0.161, 0.6505], ["O", 0.2409, 0.3541, 0.9541], ["O", 0.6207, 0.53, 0.4611], ["Ti", 0.2318, 0.5362, 0.7592], ["O", 0.3614, 0.2712, 0.6279], ["O", 0.7862, 0.7018, 0.7732], ["Sn", 0.5544, 0.9159, 0.7149], ["O", 0.9173, 0.0199, 0.6176], ["O", 0.7719, 0.8663, 0.8593], ["Ti", 0.0564, 0.4007, 0.5871], ["Ti", 0.9663, 0.6743, 0.5355], ["O", 0.7512, 0.2517, 0.4608], ["O", 0.4952, 0.1399, 0.5631], ["Ti", 0.8216, 0.021, 0.8888], ["O", 0.4227, 0.5469, 0.6182], ["O", 0.2275, 0.2373, 0.864], ["O", 0.5896, 0.3549, 0.8153], ["O", 0.7929, 0.1503, 0.5468], ["Ti", 0.3407, 0.1274, 0.6729], ["O", 0.0966, 0.5252, 0.6327], ["O", 0.1354, 0.806, 0.6448], ["O", 0.4706, 0.1468, 0.4602], ["O", 0.6292, 0.0523, 0.9765], ["O", 0.2401, 0.0997, 0.9419], ["O", 0.5461, 0.3469, 0.9763], ["O", 0.3905, 0.2707, 0.7101], ["O", 0.5855, 0.674, 0.8393], ["Ti", 0.9502, 0.0616, 0.56], ["Ti", 0.7508, 0.3387, 0.8456], ["O", 0.9941, 0.049, 0.8786], ["O", 0.273, 0.0226, 0.5866], ["O", 0.6052, 0.8423, 0.5684], ["O", 0.1411, 0.5808, 0.9764], ["Sn", 0.657, 0.6381, 0.5497], ["O", 0.2713, 0.7558, 0.4628], ["O", 0.9548, 0.1614, 0.9765], ["O", 0.1355, 0.0377, 0.4616], ["Ti", 0.1623, 0.6953, 0.853], ["Ti", 0.6552, 0.248, 0.5739], ["O", 0.0057, 0.9364, 0.7507], ["O", 0.6726, 0.217, 0.6342], ["O", 0.3279, 0.0006, 0.7233], ["O", 0.8255, 0.4307, 0.7205], ["O", 0.5693, 0.5467, 0.7614], ["O", 0.3396, 0.4481, 0.4615], ["O", 0.3584, 0.4098, 0.7822], ["O", 0.2327, 0.9874, 0.8146], ["O", 0.0615, 0.866, 0.9794], ["Ti", 0.1745, 0.0275, 0.7598], ["O", 0.0032, 0.7259, 0.8216], ["O", 0.5567, 0.8498, 0.4624], ["Ti", 0.77, 0.6911, 0.8361], ["O", 0.1543, 0.6741, 0.5582], ["O", 0.9281, 0.6773, 0.7014], ["Sn", 0.1964, 0.0386, 0.8788], ["O", 0.2732, 0.5231, 0.698], ["O", 0.6387, 0.2134, 0.7337], ["Ti", 0.254, 0.3912, 0.894], ["O", 0.7382, 0.1912, 0.8838], ["O", 0.4205, 0.4659, 0.8786], ["O", 0.7413, 0.7356, 0.9763], ["O", 0.1592, 0.7134, 0.7391], ["O", 0.6534, 0.4284, 0.5643], ["O", 0.0244, 0.89, 0.5467], ["Ti", 0.4039, 0.4238, 0.6619], ["O", 0.9663, 0.4794, 0.5447], ["O", 0.7903, 0.658, 0.4963], ["O", 0.0195, 0.6666, 0.475]]}, "definitions": "The barrier for holes is the channel's valence edge less the insulator's, and that for electrons is the insulator's conduction edge less the channel's. By our own rule, the glass's valence edge passes over one filled level for every 20 anions, which in oxides usually puts it 0.2 to 0.7 eV under the highest, and with nitrogen can put it further. Its conduction edge passes over up to as many empty levels that are spread over fewer than ten atoms.", "run_times": ["r²SCAN and HSE06 on the channel's crystal in our DFT code (8 atoms): 9 s on 16 vCPUs (AMD EPYC).", "melt, quench and vibrations of the glass with PET-MAD, 6 runs (105 atoms): 926 to 996 s each on 4 vCPUs (Intel Xeon).", "r²SCAN relaxation of the glass in our DFT code, 6 runs (105 atoms): 192 to 433 s each on 16 vCPUs (AMD EPYC).", "levels of the glass in our DFT code, once with HSE06 and twice with dielectric-dependent PBE0, 6 runs (105 atoms): 382 to 717 s each on 16 vCPUs (AMD EPYC, Intel Xeon).", "melt and quench of the insulator on the channel with PET-MAD, 10 runs (234 atoms): 547 to 1,617 s each on 16 vCPUs (AMD EPYC, Intel Xeon).", "r²SCAN relaxation of the stack in our DFT code, 10 runs (234 atoms): 91 to 349 s each on 16 vCPUs (AMD EPYC, Intel Xeon)."]}